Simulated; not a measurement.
{"formula": "Tl3P11", "space_group": "Cm", "property": "band gap", "method": {"name": "HSE06, without phonons or spin–orbit coupling, but for the values that name the coupling", "program": "dft", "known_error": "In our tests on 27 semiconductors to which it gave under 1 eV, HSE06 missed the measured gap by 0.2 eV on average."}, "notes": ["HSE06's band edges were sought on its k-mesh, at points where the ground state's bands lie at or near their edges, and where its own levels pointed to a narrower gap. So a place that symmetry doesn't fix is usually taken from those bands, and is only rough.", "The change that spin–orbit coupling makes to the gap is from HSE06 made self-consistent with it.", "In our tests on 16 gaps under 4 eV, HSE06 with the coupling was 0.2 eV narrower than measured on average, and it can be 1 eV narrower in an ionic crystal.", "Coordinates of k are in the reciprocal axes of the conventional cell."], "values": {"band_gap_eV": 0.84, "gap_type": "indirect", "valence_top_at": "near k = (0.93, 0, −0.17)", "conduction_bottom_at": "near k = (0.9, 0, −0.44)", "least_direct_gap_eV": 1.17, "least_direct_gap_at": "near k = (0.76, 0, −0.34)", "band_gap_with_spin_orbit_eV": 0.72, "least_direct_gap_with_spin_orbit_eV": 1.04}, "structure": {"cell": {"a": 12.926, "b": 9.091, "c": 6.73, "beta": 121.95}, "sites": [["Tl", "2a", 0, 0, 0], ["Tl", "2a", 0.2547, 0, 0.0733], ["Tl", "2a", 0.5017, 0, 0.7073], ["P", "2a", 0.1398, 0, 0.5322], ["P", "2a", 0.4832, 0, 0.1142], ["P", "2a", 0.7857, 0, 0.044], ["P", "4b", 0.0422, 0.1957, 0.5462], ["P", "4b", 0.0825, 0.3021, 0.2854], ["P", "4b", 0.2749, 0.3751, 0.5228], ["P", "4b", 0.3402, 0.3176, 0.287]], "relaxed_in": "r²SCAN+rVV10", "starting_structure": "a calculated one from the Open Quantum Materials Database"}, "ground_state": {"method": "r²SCAN+rVV10", "program": "dft", "energy_above_hull_meV_per_atom": 81, "band_gap_eV": 0.58, "band_gap_with_spin_orbit_eV": 0.47, "magnetic_order": "none"}, "run_times": {"this_property": ["HSE06 single point with band energies, 2 runs (14 atoms): 21 s (16 k-points, bands at 4 k-points) and 55 s (45 k-points, bands at 13 k-points) on 16 vCPUs (AMD EPYC).", "HSE06+SOC single point with band energies (14 atoms, 16 k-points, bands at 4 k-points): 3.9 min on 16 vCPUs (Intel Xeon).", "Together these used 82 vCPU-minutes."]}}